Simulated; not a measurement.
{"material": "amorphous SiO₂/largely crystalline HfO₂ with an oxide layer of 75% Eu and 25% U", "family": "dipole layers between amorphous silica and largely crystalline hafnia", "design": {"dopant": "Eu", "codopant": "U", "share": 25}, "added_cations_1e14_per_cm2": {"Eu": 5.44, "U": 1.81}, "method": "Learned potentials made this structure. NEP89 quenched the two films, and PET-MAD relaxed them, and then, with every mass set to 25 u, melted the middle of the stack at 5000 K, held it at 3200 K for 4.5 ps, cooled it to 1400 K in 9 ps and then to 100 K, and relaxed it. r²SCAN in VASP at 420 eV (PAW, Γ point, dipole correction) then relaxed it for up to 12 steps, towards 0.12 eV/Å. Atoms tagged 0 stayed where the potentials put them, and those tagged 2 moved as one body. A threshold shift is the vacuum step of a blank, which is the same stack with a layer of HfO₂, less this stack's. The learned potential is poor for open 4f shells, so it melted Y in place of Eu, and only the DFT relaxation tells the two apart. There Eu is trivalent, with its 4f electrons held in the core, so their levels are left out of the gap. Our DFT code has no PAW file of Eu, Gd or Yb with 4f in the core, so VASP calculated these cells. The undoped ones are our DFT code's.", "check_against_measurements": "This method missed its check: for six elements, differences between mean shifts were 0.32 V off, where 0.25 was allowed and predicting no change gives 0.44. That supports a large change's direction, and not its size. The other quantities are unchecked. No measured shift was compared for Eu. No measured shift was compared for U.", "limits": "There is no silicon channel, gate metal or fixed charge, and the layer was put at the interface by hand. The potentials have no explicit long-range electrostatics. PET-MAD's energies favour large dipoles more than r²SCAN's do, so it probably exaggerates differences between layers. The slab's free faces can set its gap. The melt's height is fixed by an assumed volume for each oxide, which the added thickness mostly repeats.", "note": "This is one small glass. Its step scatters from glass to glass by 0.6 to 1.2 V, depending on the layer, so only the mean of many is a prediction. A state's shares are of its weight inside VASP's PAW spheres, and another division would give other shares.", "zero_of_the_shifts": "The blank only adds HfO₂ to HfO₂, which should shift nothing, yet its vacuum step lies 0.26 ± 0.05 V from that of the stack with no layer, for an unknown cause. So the zero of these shifts is unsure by about that much, and those from the blank were mostly more negative than the measured ones.", "threshold_shift_of_all_cells_V": {"mean": -0.337, "standard_error": 0.071, "cells": 123, "mean_from_the_stack_with_no_layer": -0.099}, "r2SCAN": {"vacuum_step_hafnia_less_silica_eV": -0.894, "slab_gap_eV": 0.766, "highest_filled_state_shares": {"O": 0.89, "Si": 0.01, "Hf": 0.01, "Eu": 0.09, "U": 0.01}, "lowest_empty_state_shares": {"O": 0.02, "Si": 0.0, "Hf": 0.0, "Eu": 0.0, "U": 0.98}, "threshold_shift_V": -1.033, "largest_force_left_eV_per_angstrom": 0.503, "dopants": {"Eu": {"effective_coordination_number": 5.36, "oxygen_bond_angstrom": 2.286, "share_of_its_oxygens_on_Si": 0.46, "share_of_its_oxygens_on_Hf": 0.46}, "U": {"effective_coordination_number": 4.57, "oxygen_bond_angstrom": 2.042, "share_of_its_oxygens_on_Si": 0.33, "share_of_its_oxygens_on_Hf": 0.22}}, "Si_O_Si_bridges": 40, "oxygens_on_one_Si": 16, "O_O_bonds": 0}, "structure_from_the_learned_potentials": {"cell_angstrom": [10.5, 10.5, 29.0], "elements": "O O O O Si O O Si Si Si O O Si O O O O Si Si O O O O O Si Si O Si O O O O O Si Si Si O Si Si Si Si O O O O O O Si O O O O O O O O O O Si Si Si O O Si O O Si O O O Si O O O O O Hf O O Hf O O O O Hf O O O O O O O Hf O Hf O Hf O O Hf O O Hf Hf Hf Hf O Hf Hf O O Hf O O Hf O O O O O O Hf Hf O Hf O O O O O Hf Hf Hf O O Hf O Hf O O Hf O O O O O Eu O O O O Eu O O O O O Eu O Eu U Eu O U O O Eu", "tags": "10110100000110001001000101100101011111111000110110010101111011101001000121111222212212211111221112221112111221121212212121112112121222221221122211111111111111111111111", "positions_angstrom": [[1.085, 5.429, 10.482], [8.428, 9.501, 7.194], [1.335, 2.505, 9.325], [1.357, 3.381, 11.864], [6.46, 1.243, 5.718], [9.082, 8.122, 11.752], [7.334, 5.438, 5.435], [0.918, 10.482, 6.232], [5.293, 10.36, 7.962], [8.407, 6.592, 5.893], [3.147, 2.494, 5.801], [6.308, 6.061, 14.793], [4.535, 6.099, 11.231], [2.041, 4.934, 5.771], [6.105, 4.55, 7.684], [6.341, 0.931, 7.31], [5.211, 0.065, 9.556], [0.314, 2.493, 8.045], [7.405, 8.448, 7.89], [2.351, 10.133, 9.646], [0.814, 1.424, 6.954], [8.409, 8.034, 5.063], [5.873, 8.886, 7.501], [4.797, 5.405, 9.757], [0.693, 5.272, 6.639], [9.108, 8.262, 10.183], [5.242, 1.144, 11.761], [3.574, 0.929, 5.846], [9.287, 2.164, 8.438], [5.244, 2.757, 9.544], [3.861, 0.274, 7.322], [9.83, 6.673, 14.833], [2.281, 0.068, 5.334], [1.127, 9.262, 9.048], [3.224, 2.958, 16.426], [1.725, 4.964, 11.901], [9.947, 2.922, 13.86], [0.747, 6.517, 9.384], [8.885, 2.03, 10.135], [8.589, 3.118, 12.988], [8.217, 0.633, 14.703], [7.872, 6.982, 7.385], [10.147, 10.115, 5.283], [5.003, 0.852, 5.048], [6.686, 0.229, 15.162], [1.654, 7.831, 9.622], [0.218, 3.897, 7.304], [5.822, 1.421, 10.294], [2.296, 1.102, 11.604], [9.927, 5.966, 5.868], [1.153, 6.205, 7.866], [4.199, 7.741, 11.256], [7.592, 0.254, 5.057], [7.816, 4.456, 13.531], [3.555, 4.084, 7.812], [7.44, 1.305, 10.124], [4.132, 4.26, 16.553], [8.611, 3.191, 11.339], [1.199, 2.088, 10.913], [6.264, 4.364, 6.053], [6.191, 5.003, 13.575], [10.144, 9.457, 9.682], [9.684, 6.893, 9.482], [4.898, 4.13, 8.725], [10.206, 1.393, 10.88], [6.743, 2.852, 5.603], [3.355, 4.049, 6.186], [1.187, 5.695, 13.222], [0.94, 9.397, 7.436], [4.732, 4.597, 5.497], [8.635, 9.6, 5.585], [7.649, 8.531, 9.487], [4.458, 9.605, 22.137], [8.0, 9.857, 18.18], [0.534, 7.88, 20.012], [1.322, 0.536, 15.508], [9.519, 4.258, 18.498], [7.227, 0.859, 23.896], [1.929, 9.604, 21.931], [0.687, 2.606, 23.519], [7.226, 7.862, 23.908], [8.351, 4.384, 20.316], [7.226, 4.354, 23.903], [4.783, 4.36, 23.945], [4.371, 4.525, 18.572], [4.783, 7.854, 23.948], [4.462, 2.608, 22.132], [8.316, 7.83, 20.082], [5.835, 0.853, 20.075], [5.79, 4.475, 20.133], [3.053, 4.305, 20.202], [2.841, 9.521, 18.127], [5.932, 2.606, 23.525], [9.705, 9.605, 22.14], [0.07, 2.501, 15.716], [5.486, 9.467, 18.209], [6.852, 2.679, 19.86], [4.785, 0.858, 23.948], [7.178, 6.114, 21.948], [5.93, 9.605, 23.529], [4.332, 8.722, 15.98], [3.037, 7.93, 20.298], [9.418, 0.853, 18.553], [0.681, 6.106, 23.521], [1.657, 2.562, 19.76], [1.569, 9.624, 19.769], [0.472, 0.889, 19.973], [3.344, 7.856, 22.416], [5.926, 6.107, 23.529], [0.112, 6.181, 18.179], [8.251, 2.596, 18.418], [8.591, 7.858, 22.43], [2.843, 2.676, 18.056], [7.176, 9.607, 21.944], [6.929, 6.096, 19.795], [4.461, 6.108, 22.129], [10.039, 4.36, 23.95], [0.538, 4.283, 19.877], [1.98, 7.859, 23.895], [3.899, 1.506, 15.99], [9.707, 6.11, 22.136], [1.554, 6.126, 19.785], [6.861, 9.642, 19.866], [2.99, 0.889, 20.216], [3.347, 4.357, 22.413], [5.461, 6.256, 18.258], [2.916, 6.225, 18.319], [1.933, 2.608, 21.931], [5.754, 7.875, 20.134], [1.98, 4.353, 23.888], [4.24, 7.856, 18.711], [3.348, 0.856, 22.414], [8.594, 4.358, 22.428], [10.04, 0.858, 23.948], [9.709, 2.61, 22.136], [0.685, 9.604, 23.52], [1.68, 8.091, 15.214], [8.597, 0.857, 22.425], [1.98, 0.854, 23.884], [8.319, 7.746, 16.767], [9.498, 7.911, 18.413], [1.93, 6.112, 21.935], [10.038, 7.854, 23.952], [7.182, 2.612, 21.942], [8.988, 1.258, 16.026], [0.239, 2.414, 17.942], [10.276, 8.286, 13.463], [5.45, 2.771, 18.388], [1.712, 8.974, 12.374], [5.817, 5.768, 12.18], [8.023, 5.587, 18.128], [4.35, 0.901, 18.484], [3.771, 10.231, 13.638], [3.312, 5.239, 11.85], [8.355, 0.788, 20.304], [5.352, 3.646, 13.805], [7.736, 1.776, 13.544], [1.15, 5.814, 15.346], [9.048, 9.897, 14.183], [6.647, 8.979, 16.413], [3.245, 9.746, 11.546], [5.277, 1.544, 13.9], [9.83, 4.275, 16.346], [2.755, 9.759, 15.597], [0.082, 9.608, 18.204], [1.906, 3.398, 15.582], [8.179, 5.759, 15.797]]}, "structure_after_r2SCAN": {"cell_angstrom": [10.5, 10.5, 29.0], "elements": "O O O O Si O O Si Si Si O O Si O O O O Si Si O O O O O Si Si O Si O O O O O Si Si Si O Si Si Si Si O O O O O O Si O O O O O O O O O O Si Si Si O O Si O O Si O O O Si O O O O O Hf O O Hf O O O O Hf O O O O O O O Hf O Hf O Hf O O Hf O O Hf Hf Hf Hf O Hf Hf O O Hf O O Hf O O O O O O Hf Hf O Hf O O O O O Hf Hf Hf O O Hf O Hf O O Hf O O O O O Eu O O O O Eu O O O O O Eu O Eu U Eu O U O O Eu", "tags": "10110100000110001001000101100101011111111000110110010101111011101001000121111222212212211111221112221112111221121212212121112112121222221221122211111111111111111111111", "positions_angstrom": [[0.962, 5.47, 10.48], [8.428, 9.501, 7.194], [1.319, 2.509, 9.332], [1.523, 3.487, 11.831], [6.46, 1.243, 5.718], [9.03, 8.252, 11.738], [7.334, 5.438, 5.435], [0.918, 10.482, 6.232], [5.293, 10.36, 7.962], [8.407, 6.592, 5.893], [3.147, 2.494, 5.801], [6.236, 6.645, 14.316], [4.452, 6.342, 10.958], [2.041, 4.934, 5.771], [6.105, 4.55, 7.684], [6.341, 0.931, 7.31], [5.195, 0.084, 9.546], [0.314, 2.493, 8.045], [7.405, 8.448, 7.89], [2.326, 10.196, 9.661], [0.814, 1.424, 6.954], [8.409, 8.034, 5.063], [5.873, 8.886, 7.501], [4.713, 5.5, 9.59], [0.693, 5.272, 6.639], [9.089, 8.361, 10.168], [5.15, 1.21, 11.673], [3.574, 0.929, 5.846], [9.287, 2.164, 8.438], [5.274, 2.795, 9.552], [3.861, 0.274, 7.322], [9.778, 6.929, 14.544], [2.281, 0.068, 5.334], [1.101, 9.314, 9.048], [3.052, 3.24, 15.949], [1.73, 5.106, 11.872], [9.786, 3.145, 13.475], [0.701, 6.565, 9.364], [8.84, 2.084, 10.076], [8.394, 3.387, 12.721], [7.807, 0.952, 14.573], [7.872, 6.982, 7.385], [10.147, 10.115, 5.283], [5.003, 0.852, 5.048], [6.304, 0.799, 15.188], [1.602, 7.882, 9.623], [0.218, 3.897, 7.304], [5.835, 1.434, 10.248], [2.238, 1.175, 11.65], [9.927, 5.966, 5.868], [1.153, 6.205, 7.866], [4.099, 7.974, 10.972], [7.592, 0.254, 5.057], [7.692, 4.794, 13.197], [3.555, 4.084, 7.812], [7.445, 1.253, 10.124], [4.006, 4.51, 15.959], [8.418, 3.364, 11.079], [1.178, 2.203, 10.937], [6.264, 4.364, 6.053], [6.121, 5.47, 13.186], [10.129, 9.567, 9.688], [9.652, 7.004, 9.441], [4.898, 4.13, 8.725], [10.148, 1.577, 10.955], [6.743, 2.852, 5.603], [3.355, 4.049, 6.186], [1.226, 5.811, 13.186], [0.94, 9.397, 7.436], [4.732, 4.597, 5.497], [8.635, 9.6, 5.585], [7.622, 8.591, 9.483], [4.333, 9.899, 21.512], [8.064, 10.053, 17.737], [0.412, 8.184, 19.398], [1.143, 0.635, 14.864], [9.404, 4.524, 18.028], [7.102, 1.153, 23.272], [1.804, 9.897, 21.306], [0.562, 2.899, 22.894], [7.102, 8.155, 23.283], [8.232, 4.632, 19.748], [7.102, 4.648, 23.278], [4.658, 4.653, 23.32], [4.273, 4.791, 18.017], [4.658, 8.147, 23.323], [4.337, 2.901, 21.507], [8.192, 8.088, 19.531], [5.771, 1.113, 19.438], [5.678, 4.75, 19.54], [2.954, 4.657, 19.614], [2.739, 9.851, 17.489], [5.807, 2.9, 22.9], [9.58, 9.899, 21.515], [-0.04, 2.729, 15.286], [5.459, 9.666, 17.507], [6.766, 2.952, 19.259], [4.66, 1.152, 23.323], [7.053, 6.408, 21.323], [5.805, 9.899, 22.904], [3.995, 8.557, 15.609], [2.924, 8.205, 19.614], [9.333, 1.114, 18.042], [0.557, 6.4, 22.896], [1.541, 2.816, 19.216], [1.484, 9.91, 19.176], [0.369, 1.148, 19.452], [3.219, 8.15, 21.792], [5.801, 6.4, 22.904], [-0.043, 6.472, 17.609], [8.19, 2.868, 17.847], [8.466, 8.151, 21.805], [2.76, 3.024, 17.565], [7.052, 9.901, 21.319], [6.775, 6.394, 19.218], [4.336, 6.402, 21.504], [9.914, 4.653, 23.325], [0.463, 4.576, 19.31], [1.855, 8.153, 23.27], [3.625, 1.748, 15.514], [9.582, 6.403, 21.511], [1.45, 6.438, 19.177], [6.757, 9.871, 19.237], [2.889, 1.167, 19.592], [3.222, 4.651, 21.788], [5.325, 6.499, 17.648], [2.729, 6.479, 17.618], [1.808, 2.902, 21.306], [5.612, 8.15, 19.485], [1.855, 4.647, 23.263], [4.15, 8.121, 18.001], [3.224, 1.15, 21.789], [8.47, 4.652, 21.803], [9.915, 1.151, 23.323], [9.584, 2.903, 21.511], [0.56, 9.897, 22.896], [1.364, 8.336, 15.215], [8.472, 1.151, 21.8], [1.855, 1.148, 23.26], [8.093, 7.992, 16.296], [9.358, 8.303, 17.878], [1.806, 6.406, 21.31], [9.913, 8.148, 23.327], [7.057, 2.906, 21.317], [8.933, 1.432, 15.654], [0.206, 2.641, 17.432], [10.064, 8.768, 13.518], [5.402, 3.094, 17.756], [1.811, 9.206, 12.6], [5.84, 6.195, 11.78], [7.896, 5.808, 17.634], [4.33, 1.147, 17.82], [3.988, 10.254, 13.455], [3.279, 5.527, 11.692], [8.23, 1.13, 19.732], [5.23, 4.167, 13.431], [7.492, 2.103, 13.37], [1.124, 6.024, 15.336], [8.184, 9.978, 14.05], [6.39, 8.955, 15.441], [3.284, 9.902, 11.495], [5.05, 2.044, 13.712], [9.749, 4.475, 15.914], [2.588, 9.862, 15.176], [0.056, 9.919, 17.61], [1.737, 3.611, 15.121], [8.085, 5.948, 15.388]]}, "run_times": ["melt and quench of 2 cells with the learned potential PET-MAD, 64 runs (167 atoms): 3,577 to 6,317 s each on 4 vCPUs (AMD EPYC, Intel Xeon).", "r²SCAN relaxation in VASP, 128 runs (167 atoms): 1,064 to 16,756 s each on 16 vCPUs (AMD EPYC, Intel Xeon).", "HSE06 single point in VASP, 4 runs (167 atoms): 1,799 to 2,546 s each on 16 vCPUs (AMD EPYC)."]}